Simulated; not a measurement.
{"formula": "TaRh3", "space_group": "Pm-3m", "property": "Bader charges", "method": {"name": "r²SCAN, with Bader's analysis of the density", "program": "our DFT code", "known_error": "In our tests on over 100 crystals, our DFT code's and VASP's mean charges of an element differed by 0.01 e in the median, and by about 0.3 e at most, in perchlorates, where our DFT code's match a calculation with all the electrons."}, "notes": ["A Bader charge is not an oxidation state: in a salt it's usually smaller, and in an alloy it also counts how the atoms share the space.", "Our own script averages the atoms' charges, and gives any maximum of the density on a bond between two like atoms of a non-metal or metalloid to those atoms.", "Electrons between the atoms, as in an electride, count as an atom's unless the density has a maximum there.", "The values leave out spin–orbit coupling."], "structure": {"cell": {"a": 3.864}, "sites": [["Ta", "1a", 0, 0, 0], ["Rh", "3c", 0, 0.5, 0.5]], "relaxed_in": "r²SCAN", "starting_structure": "a measured one from the Crystallography Open Database"}, "values": {"mean_charges_e": {"Ta": 1.59, "Rh": -0.53}, "mean_basin_volumes_Å3": {"Ta": 12.1, "Rh": 15.2}}, "ground_state": {"method": "r²SCAN", "program": "our DFT code", "energy_above_hull_meV_per_atom": 0, "magnetic_order": "none"}, "run_times": {"this_property": ["Our DFT code, r²SCAN single point with Bader charges (4 atoms, 3,456 k-points): 11 s on 4 vCPUs (Intel Xeon)."]}}